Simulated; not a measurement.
{"formula": "RbZn3F9", "space_group": "P6/mmm", "property": "relaxed structure and formation energy", "method": {"name": "r²SCAN", "program": "dft", "known_error": "On oxides and halides in our tests, it missed measured formation enthalpies by 0.07 eV per atom and volumes by 1% on average. Its competing phases and elements may have used any of our builds. Put on one zero, their energies agreed within 0.13 meV per atom in nine of ten, but about one magnetic run in fifty ended in another state."}, "notes": ["A learned potential took the relaxation's first steps, and DFT finished it. No distortion of lower symmetry was looked for, except any that an order of spins or orbitals brings, so the crystal may be unstable against one.", "The hull is built from a list of measured and predicted phases of these elements, in the same method. Most of those were relaxed by a learned potential and then loosely by DFT, which in a few left the potential's cell as it was.", "The states at the Fermi level are averaged over about 0.1 eV.", "A label such as F1 counts that element's sites, in the structure's order.", "The formation energy is relative to bcc Rb, hcp Zn and F₂ molecules.", "Our list of phases has no other structure of this formula, so none was compared."], "caution": "Some of these results are doubtful; see the notes after them.", "structure": {"cell": {"a": 7.358, "c": 3.843}, "sites": [["Rb", "1a", 0, 0, 0], ["Zn", "3g", 0.5, 0, 0.5], ["F", "3f", 0.5, 0, 0], ["F", "6m", 0.2019, 0.4038, 0.5]], "relaxed_in": "r²SCAN", "before_relaxation": {"source": "a calculated one from the Alexandria database", "space_group": "P6/mmm", "cell": {"a": 7.498, "c": 3.921}, "sites": [["Rb", "1a", 0, 0, 0], ["Zn", "3g", 0.5, 0, 0.5], ["F", "3f", 0.5, 0, 0], ["F", "6m", 0.2012, 0.4024, 0.5]]}}, "values": {"formation_energy_eV_per_atom": -2.283, "energy_above_hull_meV_per_atom": 19, "cohesive_energy_eV_per_atom": 3.29, "band_gap_eV": 0.0, "states_at_fermi_level_per_eV_per_atom": 0.36, "unenhanced_sommerfeld_coefficient_mJ_per_K2_per_mol_of_atoms": 0.85, "density_g_per_cm3": 4.17, "volume_Å3_per_atom": 13.86, "magnetic_order": "none", "dimensions_of_bonding": 3, "is_polar": false, "nearest_neighbours_Å": {"Zn–F": 1.92, "Rb–F": 3.21}, "neighbours": {"Rb": "18 F (12 at 3.21 and 6 at 3.68 Å)", "Zn": "6 F (2 at 1.92 and 4 at 1.94 Å) [ZnF₆ octahedron, angles 83 to 97°]", "F1": "2 Zn at 1.92 Å (180° apart) and 2 Rb at 3.68 Å", "F2": "2 Zn at 1.94 Å (143° apart) and 2 Rb at 3.21 Å"}, "shortest_distances_of_other_pairs_Å": {"Zn–Zn": 3.68, "Rb–Rb": 3.84}, "lowest_mixture_of_other_formulas": [{"formula": "RbZn2F6", "space_group": "Pnma", "share_of_atoms": 0.692, "formation_energy_eV_per_atom": -2.456, "structure_is_by_analogy": true}, {"formula": "ZnF2", "space_group": "P4_2/mnm", "share_of_atoms": 0.231, "formation_energy_eV_per_atom": -2.591, "structure_is_from": "the Materials Project"}, {"formula": "F2", "space_group": "C2/c", "share_of_atoms": 0.077, "formation_energy_eV_per_atom": -0.048, "structure_is_from": "the Materials Project"}], "energy_above_that_mixture_meV_per_atom": 19}, "notes_on_the_results": {"notes": ["Through its 6 F, Zn shares corners with 6 Zn (Zn–F–Zn 143 to 180°). That count leaves out Rb.", "The relaxed crystal is itself among the listed phases, one from Alexandria.", "Weak moments appear on a coarse mesh of k-points, but not on the finest.", "By the formula's charges, its anions' p bands have holes, which r²SCAN tends to spread too far. A real crystal would probably trap those, on single anions or between two, and so have a gap."]}, "run_times": {"relaxation_and_ground_state": ["The learned potential PET-MAD, first guess at the structure, which DFT may not use (13 atoms): 9 s on 4 vCPUs (Intel Xeon).", "r²SCAN single point, 9 runs: from 7 s (13 atoms, 128 k-points, light settings) to 34 s (26 atoms, 4×4×4 k-mesh, spin-polarised, light settings) on 4 vCPUs (Intel Xeon), summing to 3.0 min.", "r²SCAN single point, 8 runs (spin-polarised): from 10 s (26 atoms, 4×4×4 k-mesh, light settings) to 25 s (26 atoms, 64 k-points, light settings) on 16 vCPUs (Intel Xeon), summing to 2.2 min.", "r²SCAN relaxation (13 atoms, 250 k-points, spin-polarised, 5 steps): 10 s on 16 vCPUs (Intel Xeon).", "r²SCAN single point with band energies (13 atoms, 270 k-points, bands at 128 k-points): 12 s on 16 vCPUs (Intel Xeon).", "Together these used 54 vCPU-minutes."]}}